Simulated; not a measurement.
{"formula": "NaSbS2", "space_group": "C2/c", "property": "the band gap in LAK, TASK, mTASK or HLE17, semilocal stand-ins for a hybrid", "method": {"name": "a meta-GGA made for gaps, starting from the crystal as relaxed in r²SCAN", "program": "VASP 6.6.1", "settings": {"functional": "LAK"}, "run_in": "LAK", "in_general": "Each meta-GGA is self-consistent on the ground state's structure and magnetic order, without spin–orbit coupling. Against measured gaps, our mean signed errors for s–p semiconductors and for insulators over 4.5 eV were: TASK +0.1 and −0.5 eV, mTASK +0.4 and +0.5, LAK −0.2 and −2.4, HLE17 −0.3 and −1.7, and r²SCAN −0.6 and −2.5. All were low for oxides with empty d shells, and TASK averaged −0.7 in oxides and fluorides. VASP gives the levels, and our own scripts find the band edges. Any check in GPAW calls Libxc through a wrapper of our own for LAK and HLE17, and makes some of its PAW files afresh.", "caveats": ["It was published in P-1, but has C2/c within 0.1 Å."]}, "structure": {"cell": {"a": 8.285, "b": 8.328, "c": 6.863, "beta": 124.58}, "sites": [["Na", "4e", 0, 0.1343, 0.25], ["Sb", "4e", 0, 0.6015, 0.25], ["S", "8f", 0.2213, 0.4114, 0.2407]], "relaxed_in": "r²SCAN", "starting_structure": "a measured one from the Crystallography Open Database"}, "values": {"band_gap_in_LAK_in_eV": 1.36, "excess_of_the_least_direct_gap_over_the_band_gap_in_LAK_in_eV": 0.05}, "notes_on_the_results": {"notes": ["Band gap in LAK, by VASP, on the structure that r²SCAN gave: 1.36 eV, indirect, from the zone-boundary point k = (0, 1, 0) to a point near k = (0.97, 0.01, −0.49). The least direct gap is 1.40 eV, at the zone-boundary point k = (0, 1, 0). Here k is in the reciprocal axes of the conventional cell.", "Band gap in r²SCAN itself, by our DFT code in the ground state: 1.20 eV, indirect, from the zone-boundary point k = (0, 1, 0) to a point near k = (0.95, 0, −0.56)."]}, "run_times": {"this_calculation": ["VASP, LAK ground state and band-edge search (8 atoms, 4×4×4 k-mesh): 4.5 min on 16 vCPUs (AMD EPYC)."]}}